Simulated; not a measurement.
{"step": "Pt(CH2CHCH2)2* → Pt(CH2CHCH2)(CH2CCH2)* + H*", "face": "Pt(111)", "about": "Part of a network of reactions for the thermal atomic layer deposition of Pt on itself. The slab was cut from the crystal at rev-vdW-DF2's lattice (a = 3.954 Å), and is 6.8 Å thick, with its lowest 50% of atoms held. In rev-vdW-DF2's tests of this slab with Cl, CO and an adatom, a finer k-mesh than the energies' moved an energy of adsorption by up to 0.02 eV (1.5%), a wider cell (where the site was the same) by 0.03 eV (1.7%), and more held layers by 0.04 eV (2.7%), where the percentages are of those energies' mean size.", "method": "Plane-wave PAW DFT in our DFT code. rev-vdW-DF2 made the structures and vibrations, from starts that learned potentials proposed, and r²SCAN+rVV10, optB88-vdW and RPBE are single points on those structures. optB88-vdW is close kin to rev-vdW-DF2, so their agreement shows little, and RPBE has no dispersion, so it binds large fragments too weakly. A star marks what is adsorbed. Each fragment is alone in its cell on a clean face, where a film that grows is crowded and rough. Energies are electronic, with no zero-point energy unless they say so. The slab is Pt76, with its lowest 38 atoms held, in a cell of 1.29 nm² by 25 Å, with a dipole correction. Its k-mesh is 2×2 shifted for structures and 3×3 shifted for energies, which are extrapolated from a Gaussian smearing of 0.2 eV. Each energy had a search for lower electronic states. rev-vdW-DF2's also tested for a magnet, and the other methods have spin only where it found one. Wavenumbers are with the slab held still, so by the reduced mass the stretch of a bond to one of its atoms is too low, by up to about half where that atom is much the lighter. Reactants and products are each at their lowest found, and apart, from runs that aren't among those timed here. For a metal complex that any cycle doses, a whole silane, H2, O2, O3 and N2O, that is only among the forms in which it lands from the gas. Free molecules and solids were relaxed in rev-vdW-DF2 too, in cells and meshes of their own, and each method has one cutoff for them and the slab. Atoms count as bonded within 1.22 times the sum of their covalent radii plus 0.1 Å, and hollows of different stacking aren't told apart.", "search": "The learned potential PET-MAD began 18 scans and 40 guesses with the bonds half made, and refined the lowest, which it also tried at 24 other places. Another learned potential climbed from 32 copies of the lowest tops. DFT tried 3 of the lowest paths, and a lower one may exist. Moves between sites and conformers are taken to be faster than the step. One calculator jumped between all these structures, which is the likely cause of any warning on its trajectory's energy.", "known_errors": ["Against 15 barriers of small molecules on Ru, Rh, Ir and NiAl, derived from measurements (three are those of functionals that match molecular beams, one of them RPBE), the mean absolute error was 0.41 eV (46% of the mean size) in rev-vdW-DF2, 0.50 (55%) in r²SCAN+rVV10, 0.35 (39%) in optB88-vdW and 0.16 (18%) in RPBE. On average rev-vdW-DF2 put the 7 from the gas 0.56 eV (77%) too low, the 5 splittings on the surface 0.29 eV (31%) too low and the 3 recombinations 0.28 eV (22%) too high. In rev-vdW-DF2, 29 differences between them of over 0.2 eV (0.87 on average) were 58% off, and 86% had the right sign. So rev-vdW-DF2 missed our pass mark (0.2 eV and 25%, with differences under 50% off and 85% right in sign). RPBE met it. Trends between faces are barely tested. No measured case had a halogen, a precursor or a large ligand, or was on Mo or a silicide.", "In all 26 whole reactions that were checked against tabulated enthalpies (of metal halides, carbonyls and RuO₄), all four methods put the way from the gaseous precursor to the film too far uphill, by a mean 1.6 to 1.9 eV a molecule (47% to 57% of the mean size). Their spread doesn't show this error, and how it's shared among the steps is unknown.", "A random 162 steps were searched again on PET-MAD alone, about three times as hard and from another seed. In rev-vdW-DF2 its top was over 0.1 eV lower (about 14% of a typical barrier) in 24, and that much higher in 11. Only 10 of the lower ones were converged saddles that lead to the products, and those were at most 0.5 eV lower.", "As a test of the program alone, VASP made r²SCAN+rVV10 single points on the same structures for 1099 steps of smaller fragments without spin. Its barriers differed from our DFT code's by a mean 0.004 eV (0.6% of their mean size), and by at most 0.03."], "outcome": "The top is a saddle that was converged on DFT's forces, with a negative curvature along its mode. DFT relaxations from its two sides gave the structures before and after it. Those could stop at 0.05 eV/Å, so either may be a shelf and no true minimum.", "top_above_the_reactants_eV": {"rev-vdW-DF2": 0.73, "r²SCAN+rVV10": 0.71, "optB88-vdW": 0.84, "RPBE": 0.79, "range": "0.13 eV, 17% of their mean size (0.13 eV without RPBE)"}, "top_above_the_free_molecule_eV": {"rev-vdW-DF2": -2.53, "r²SCAN+rVV10": -3.13, "optB88-vdW": -2.45, "RPBE": -0.41, "range": "2.72 eV, 128% of their mean size (0.68 eV without RPBE)", "signs": "agree"}, "reaction_energy_eV": {"rev-vdW-DF2": 0.01, "r²SCAN+rVV10": -0.1, "optB88-vdW": 0.11, "RPBE": 0.1, "range": "0.21 eV, of values near zero (0.21 eV without RPBE)", "signs": "differ"}, "rates": {"about": "By transition-state theory, at kT/h over the highest in free energy of the top and the two sides, with no tunnelling, diffusion or count of equivalent paths. Where two fragments meet, a constant is per site, and is to be multiplied by both coverages. The adsorbate's atoms vibrate harmonically on a rigid slab, with imaginary modes and those under 50 cm⁻¹ raised to that, which understates the entropy of what is loosely bound.", "°C": [200, 300, 400], "forward": {"rev-vdW-DF2_zero_point_change_to_the_top_eV": -0.17, "rev-vdW-DF2_prefactor_over_the_top_at_300_°C_per_s": "1.6e+13", "log10_rate_constant_per_s": {"rev-vdW-DF2": [7.2, 8.3, 9.1], "r²SCAN+rVV10": [7.4, 8.5, 9.3], "optB88-vdW": [6.0, 7.3, 8.3], "RPBE": [6.5, 7.8, 8.7], "range": [1.4, 1.2, 1.0], "range_without_RPBE": [1.4, 1.2, 1.0]}}, "backward": {"rev-vdW-DF2_zero_point_change_to_the_top_eV": 0.0, "rev-vdW-DF2_prefactor_over_the_top_at_300_°C_per_s": "1.1e+13", "log10_rate_constant_per_s": {"rev-vdW-DF2": [5.3, 6.7, 7.7], "r²SCAN+rVV10": [4.3, 5.9, 7.0], "optB88-vdW": [5.2, 6.6, 7.6], "RPBE": [5.7, 7.0, 7.9], "range": [1.4, 1.1, 0.9], "range_without_RPBE": [1.0, 0.8, 0.7]}}, "from_the_gas": {"about": "Of an ideal gas that is trapped at every collision, and then either leaves or takes this step, on 15 sites a nm².", "collisions_per_site_and_s_at_10_Pa": [4800.0, 4400.0, 4100.0], "log10_chance_per_collision": {"rev-vdW-DF2": [0.0, 0.0, 0.0], "r²SCAN+rVV10": [0.0, 0.0, 0.0], "optB88-vdW": [0.0, 0.0, 0.0], "RPBE": [-0.3, -0.9, -1.4], "range": [0.3, 0.9, 1.4], "range_without_RPBE": [0.0, 0.0, 0.0]}}}, "in_rev-vdW-DF2": {"apart": {"Pt(CH2CHCH2)2*": "Pt to 3 Pt; C to 1 Pt (×3)", "Pt(CH2CHCH2)(CH2CCH2)*": "Pt to 3 Pt; C to 1 Pt (×3)", "H*": "H to 3 Pt"}, "along_the_path": {"before": {"eV_against_the_top_on_the_structures_mesh": -0.7, "parting_C13–H14_Å": 1.1, "bonded": "Pt to 3 Pt; C to 1 Pt (×3)"}, "top": {"eV_against_the_top_on_the_structures_mesh": 0.0, "parting_C13–H14_Å": 1.62, "bonded": "Pt to 3 Pt; C to 1 Pt (×3); H to 1 Pt"}, "after": {"eV_against_the_top_on_the_structures_mesh": -0.46, "parting_C13–H14_Å": 2.86, "bonded": "Pt to 3 Pt; C to 1 Pt (×3); H to 1 Pt"}}, "at_the_top": {"bonds_to_the_slab_Å": {"Pt1–Pt(s)": [2.64, 2.65, 2.7], "C7–Pt(s)": [2.1], "C13–Pt(s)": [2.04], "H14–Pt(s)": [1.64], "C15–Pt(s)": [2.09]}, "own_bonds_Å": {"Pt1–C2": 2.12, "Pt1–C5": 2.17, "C2–C5": 1.43, "C5–C7": 1.49, "Pt1–C10": 2.17, "C10–C13": 1.44, "C13–C15": 1.49}, "bader_charge_e": 0.2, "bader_charges_e": {"Pt1": 0.18, "C2": -0.09, "C5": -0.04, "C7": -0.04, "C10": -0.07, "C13": -0.1, "C15": -0.04}, "work_function_eV": {"clean": 5.95, "with_it": 4.73}, "d_band_centre_of_the_bonded_atoms_when_clean_eV": -2.18, "largest_move_of_a_slab_atom_Å": 0.23, "wavenumbers_cm-1": "790i 58 82 104 120 135 140 193 228 260 331 342 398 421 463 483 551 574 632 692 706 710 768 879 880 924 942 961 995 997 1021 1053 1068 1169 1188 1233 1349 1362 1396 1399 1445 1717 2931 2934 2968 3001 3002 3011 3027 3044 3093", "structure_Å": "Pt1 0.00 0.00 2.07; C2 0.82 -0.72 3.89; H3 0.07 -0.69 4.68; H4 1.77 -0.22 4.12; C5 0.81 -1.80 2.96; H6 -0.03 -2.50 3.00; C7 2.04 -2.34 2.32; H8 2.19 -3.40 2.61; H9 2.93 -1.75 2.56; C10 -0.38 1.94 2.96; H11 0.62 2.40 2.85; H12 -0.75 1.93 3.99; C13 -1.34 2.22 1.93; H14 -1.04 3.78 1.65; C15 -2.82 2.27 2.10; H16 -3.21 1.33 2.50; H17 -3.17 3.14 2.67; Pt(s) -0.60 -1.48 -0.03; Pt(s) -0.94 1.47 0.07; Pt(s) 1.73 0.29 0.01; Pt(s) 1.99 -2.49 0.23; Pt(s) -1.22 4.25 0.09; Pt(s) -3.52 2.49 0.14"}}, "run_times": ["a search for a fragment's poses with the learned potential PET-MAD (93 atoms): 1,245 s on 16 vCPUs (AMD EPYC).", "a search for a step's saddles with the learned potential PET-MAD (93 atoms): 568 s on 16 vCPUs (Intel Xeon).", "rev-vdW-DF2 search for a saddle and its ends in our DFT code, with the learned potential PET-MAD choosing the steps (93 atoms): 1,080 s on 16 vCPUs (AMD EPYC).", "rev-vdW-DF2 relaxation of a slab in our DFT code (76 atoms): 85 s on 16 vCPUs (Intel Xeon).", "rev-vdW-DF2 single point on a slab in our DFT code, with a search for lower electronic states, 3 runs (76 to 93 atoms): 26 to 502 s each on 16 vCPUs (AMD EPYC).", "r²SCAN+rVV10 single point on a slab in our DFT code, with a search for lower electronic states, 2 runs (76 to 93 atoms): 201 to 258 s each on 16 vCPUs (AMD EPYC).", "optB88-vdW single point on a slab in our DFT code, with a search for lower electronic states, 2 runs (76 to 93 atoms): 78 to 106 s each on 16 vCPUs (AMD EPYC).", "RPBE single point on a slab in our DFT code, with a search for lower electronic states, 2 runs (76 to 93 atoms): 75 to 88 s each on 16 vCPUs (AMD EPYC, Intel Xeon).", "searches for saddles and their ends with a learned potential, and not DFT (93 atoms): 18 s on one shared H100.", "rev-vdW-DF2 force constants of an adsorbate by finite differences in our DFT code, 3 runs (93 atoms): 926 to 1,799 s each on 16 vCPUs (AMD EPYC, Intel Xeon)."]}